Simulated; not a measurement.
{"formula": "LaY2Al3", "space_group": "P4/mmm", "property": "plasma frequency and Fermi velocity", "method": {"name": "r²SCAN", "program": "The DFT code and BoltzTraP2 26.3.1", "known_error": "In our tests on 28 metals, its plasma frequencies missed the measured ones by 13% in the median and were mostly too high, most of all in the magnets Fe and FeSn, at 1.7 and 2.6 times the measured."}, "notes": ["BoltzTraP2 interpolated the bands from 355 irreducible k-points. The sums over the Fermi surface are at 300 K, without spin–orbit coupling. The plasma frequency is Drude's, unscreened. All electrons are taken to have one mean free path λ, which isn't calculated. Correlations that make electrons heavier are left out."], "structure": {"cell": {"a": 3.663, "c": 11.081}, "sites": [["La", "1a", 0, 0, 0], ["Y", "2g", 0, 0, 0.3406], ["Al", "1d", 0.5, 0.5, 0.5], ["Al", "2h", 0.5, 0.5, 0.1858]], "relaxed_in": "r²SCAN", "starting_structure": "a calculated one from the Alexandria database"}, "values": {"plasma_frequency_eV": 3.1, "rms_fermi_velocity_1e5_m_per_s": 4.78, "resistivity_times_mean_free_path_1e-16_ohm_m2": 26.4, "lowest_plasma_frequency_eV": 2.4, "highest_plasma_frequency_eV": 3.4, "resistivity_times_mean_free_path_along_best_axis_1e-16_ohm_m2": 22.6, "resistivity_times_mean_free_path_along_worst_axis_1e-16_ohm_m2": 39.8}, "ground_state": {"method": "r²SCAN", "program": "dft", "energy_above_hull_meV_per_atom": 53, "magnetic_order": "none"}, "notes_on_the_results": {"notes": ["The plasma frequency is 3.40 eV in the ab plane and 2.40 along c, with a root mean square of 3.10. On their own k-mesh, these sums have 0.40 states per eV and atom at the Fermi level.", "The resistivity times λ is 22.6 × 10⁻¹⁶ Ω m² in the ab plane and 39.8 along c, with a harmonic mean of 26.4."]}, "run_times": {"this_property": ["r²SCAN single point with band energies, 2 runs (6 atoms, 288 k-points): 11 s (bands at 60 k-points) and 11 s (bands at 140 k-points) on 4 vCPUs (AMD EPYC).", "r²SCAN single point with band energies, 3 runs (6 atoms, 288 k-points): from 8 s to 10 s (both of those: bands at 320 k-points) on 16 vCPUs (AMD EPYC), summing to 26 s.", "BoltzTraP2, band interpolation and Boltzmann transport, 3 runs (6 atoms, 5 bands): from 5 s (60 irreducible k-points) to 6 s (140 irreducible k-points) on 4 vCPUs (AMD EPYC), summing to 16 s.", "Together these used 9.5 vCPU-minutes."]}}